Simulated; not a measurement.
{"formula": "Co3MnN4", "space_group": "I-42m", "property": "magnetocrystalline anisotropy and orbital moments", "method": {"name": "r²SCAN with spin–orbit coupling, in the projected form, by second variation, summed by tetrahedra, without the spins' canting", "program": "dft", "known_error": "On 20 ferromagnetic metals in our tests, given their measured structures and orders, it had the measured easy direction for 16 and the anisotropy constant within a factor of two for 10, but another order can reverse its sign. r²SCAN has no unique form for spins that can tilt. On 60 random magnets with small cells, in the DFT code but with smearing, older PAW data and coarser k-meshes, the spin–orbit part in its multicollinear form, which we trust less, differed from the projected form's by a median of 21%, and had the other sign for 6."}, "notes": ["The anisotropy is for 0 K, and includes the dipolar energy. We haven't tested the orbital moments against measurements.", "The remaining notes are on the crystal's structure and ground state.", "r²SCAN can give a metal moments that are too large, or that the real one lacks, and can choose the wrong order.", "r²SCAN puts the magnetic metals Cr, Fe and Co too low in energy beside many of their compounds, so this crystal's energy above the hull may be too high."], "caution": "The crystal's structure or ground state is in some doubt; see the notes after the results.", "structure": {"cell": {"a": 4.291, "c": 8.602}, "sites": [["Co", "2a", 0, 0, 0], ["Co", "4d", 0, 0.5, 0.25], ["Mn", "2b", 0, 0, 0.5], ["N", "8i", 0.2413, 0.2413, 0.3785]], "relaxed_in": "r²SCAN", "starting_structure": "a calculated one from the Alexandria database"}, "values": {"anisotropy_constant_MJ_per_m3": -1.28, "anisotropy_energy_meV_per_magnetic_atom": -0.16, "easy_plane_at_right_angles_to": "c", "direction_is_clear_of_the_k_point_error": true, "orbital_moments_μB": {"spins along c": {"Co1": 0.053, "Co2": 0.048, "Mn": -0.009}, "spins along a": {"Co1": 0.067, "Co2": 0.052, "Mn": -0.002}}}, "ground_state": {"method": "r²SCAN", "program": "dft", "energy_above_hull_meV_per_atom": 106, "magnetic_order": "ferrimagnetic"}, "notes_on_the_results": {"notes": ["In the calculated order, spins are opposed in all of the Co1–Co2 pairs at 3.04 Å and in all of the Co2–Mn pairs at 3.04 Å. An element's sites are numbered as they come in the structure. The real crystal's pattern can be another.", "Spin–orbit coupling is added to the collinear state by second variation. In r²SCAN the spin moments within atomic spheres are Co1 −1.61, Co2 1.62, Mn −1.35, N 0.03 μB. The magnetic atoms are taken to be those of Co1, Co2 and Mn.", "The spins lie in the plane at right angles to c. Along c they cost 0.159 meV per magnetic atom more, so K = −1.28 MJ/m³, to within about 0.04 from the k-points and how they are summed.", "In meV per magnetic atom, the energy along a less that along c is made of −0.139 from spin–orbit coupling in second variation with smearing, +0.005 from removing the smearing and −0.024 from the dipolar fields between the atoms (without a sample's shape). Half the change in each element's spin–orbit energy is Co −0.120, Mn −0.020, N +0.003. That splits what two elements cause together equally between them, and would add up to the first part if second order were exact.", "Orbital moments are means over a site's atoms, projected on orthogonalised (Löwdin) atomic orbitals, in second variation, and positive where parallel to the atom's spin.", "The dipolar part is summed over the spin density of the run without spin–orbit coupling. It leaves out each atom's field on itself, taking an atom to be all the points that lie nearest to it.", "In its projected form, r²SCAN sees the spin density only along the direction that is being tested, so a tilt of the spins away from that direction has no exchange field. Symmetry lets the spins cant when they lie along some of these directions. The projected form leaves out the energy of that canting, which can exceed the whole anisotropy, and reverse its sign.", "The finest k-mesh has 11,664 points. The directions' energies are summed on it by tetrahedra, which have no smearing but converge more slowly with the k-mesh. The density, the spin and orbital moments and the elements' shares have a Gaussian smearing of 0.1 eV. The PAW data and the cutoff, of 561 eV, are the defaults of the DFT code.", "The remaining notes are on the crystal's structure and ground state.", "Against the structure on which the magnetic orders were first compared, the lowest one's relaxation strains the crystal by up to 1.2%."]}, "run_times": {"this_property": ["r²SCAN single point (8 atoms, 432 k-points, spin-polarised): 19 s on 4 vCPUs (Intel Xeon).", "NumPy and SciPy, dipolar sum over the spin density: 4 s on 4 vCPUs (Intel Xeon).", "r²SCAN single point with force-theorem magnetic anisotropy, continued from the converged state, 2 runs (8 atoms, 432 k-points, spin-polarised): 2.8 min (3,456-point k-mesh for the non-self-consistent bands) and 5.1 min (11,664-point k-mesh for the non-self-consistent bands) on 4 vCPUs (Intel Xeon).", "Together these used 33 vCPU-minutes."]}}